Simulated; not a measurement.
{"material": "Ir(001) on Ta-ended Ta₂N(10−11) (ε-Fe₂N structure)", "family": "metal films on ceramics with which they would react", "design": {"metal": "Ir(001)", "substrate": "Ta2N(10-11):Ta"}, "interface": "Ir(001) on Ta-ended Ta₂N(10−11) (ε-Fe₂N structure)", "metal_structure": "fcc", "model": "A clean film on a clean face, at 0 K. It is strained to a common cell with at least six of its atoms to a layer, and never to a smaller one or a multiple of that, even where the two lattices match, so it usually meets the face at many different sites. The work of adhesion is the work to part them, or twice the metal's surface energy if that is less. The contact angle follows from it by the Young–Dupré equation.", "method": "r²SCAN+rVV10 with PAW at 450 eV, in the DFT code. The learned potential PET-MAD searched for the face's reconstruction and the film's placing, and DFT relaxed the lowest that it found, with the ceramic's lower half held and the film's outer layers rigid. There is no dipole correction. Each material's crystal and surface energy, and an insulator's band edges, were calculated once beforehand, and aren't among this design's timed runs.", "check_against_measurements": {"summary": "This method failed its check. On 45 pairs that would react, changes in the work of adhesion were 1.3 J/m² from those of liquid drops, mostly read at second hand, where 0.45 was allowed and predicting none gives 0.94. Under half of the large changes had the right sign. The drops' works were divided by 0.78, for temperature. A real drop lies on the products of its reaction, while this film lies on the unreacted crystal. The angle was not scored, and the height and any barrier are unchecked.", "properties": {}}, "warnings": ["This face's ending names its highest atoms, or an ionic crystal's highest cation, which needn't make up its whole outer plane."], "work_of_adhesion_J_per_m2": 6.22, "work_to_part_J_per_m2": 6.22, "work_to_part_before_sides_relax_J_per_m2": 7.38, "work_to_part_by_PET_MAD_J_per_m2": 5.31, "given_back_as_sides_relax_J_per_m2": {"film": 0.69, "ceramic": 0.48}, "contact_angle_degrees": 41, "metal_surface_energy_J_per_m2": 3.55, "ceramic_surface_energy_mean_of_both_faces_J_per_m2": 3.28, "first_layer_above_highest_ceramic_atom_angstrom": 1.51, "first_layer_to_nearest_ceramic_atom": {"Ir–Ta": {"least_angstrom": 2.4, "mean_angstrom": 2.59, "film_atoms": 10, "film_atoms_near_the_least": 8, "near_means_within_angstrom": 0.35}, "Ir–N": {"least_angstrom": 3.16, "mean_angstrom": 3.72, "film_atoms": 10, "film_atoms_near_the_least": 4, "near_means_within_angstrom": 0.35}}, "in_the_top_angstrom_of_a_cell_of_the_bare_face": "3 Ta", "area_angstrom2": 70.9, "film_principal_strains": [-0.0091, -0.0265], "angle_as_laid_between_film_shortest_in_plane_bond_and_face_shortest_repeat_degrees": 0.0, "k_mesh": [5, 2, 1], "crystals": ["Ta₂N is indexed in P-31m, with a = 5.279 Å, c = 4.921 Å, as DFT relaxed it. It started from the Materials Project's entry mp-1079438, which PET-MAD relaxed first."], "structure_relaxed_by_PET_MAD": {"cell_angstrom": [[1.931, -4.913, 0.0], [12.503, 4.913, 0.0], [0.0, 0.0, 27.699]], "elements": ["Ta", "Ta", "Ta", "Ta", "Ta", "Ta", "N", "N", "Ta", "Ta", "N", "N", "Ta", "Ta", "N", "N", "Ta", "Ta", "Ta", "Ta", "Ta", "Ta", "Ta", "Ta", "N", "N", "Ta", "Ta", "N", "N", "Ta", "Ta", "N", "N", "Ta", "Ta", "Ta", "Ta", "Ta", "Ta", "Ta", "Ta", "N", "N", "Ta", "Ta", "N", "N", "Ta", "Ta", "N", "N", "Ta", "Ta", "Ir", "Ir", "Ir", "Ir", "Ir", "Ir", "Ir", "Ir", "Ir", "Ir", "Ir", "Ir", "Ir", "Ir", "Ir", "Ir", "Ir", "Ir", "Ir", "Ir", "Ir", "Ir", "Ir", "Ir", "Ir", "Ir", "Ir", "Ir", "Ir", "Ir", "Ir", "Ir", "Ir", "Ir", "Ir", "Ir", "Ir", "Ir", "Ir", "Ir"], "positions_angstrom": [[12.758, 3.089, 14.726], [6.854, -1.586, 14.604], [9.778, 2.853, 14.245], [4.126, -2.331, 14.235], [7.376, 1.234, 13.988], [1.952, -4.028, 13.77], [9.345, 0.955, 13.27], [2.159, 0.782, 13.246], [11.479, 0.839, 12.924], [4.315, 0.655, 13.306], [13.04, 2.27, 12.748], [5.767, 2.255, 12.93], [9.091, -0.988, 12.574], [1.95, -1.087, 12.476], [11.268, -1.176, 12.268], [4.059, -1.242, 12.287], [11.534, 3.612, 11.96], [6.178, -1.404, 11.938], [9.11, 1.805, 11.358], [3.904, -3.19, 11.369], [13.519, 1.506, 10.858], [6.262, 1.499, 10.972], [11.114, -0.348, 10.237], [3.904, -0.348, 10.276], [11.331, 4.453, 9.996], [6.046, -0.46, 9.996], [8.183, -0.565, 9.728], [0.966, -0.565, 9.728], [9.654, 0.958, 9.438], [2.437, 0.958, 9.438], [11.115, 2.492, 9.107], [5.829, -2.422, 9.107], [13.24, 2.412, 8.883], [7.955, -2.501, 8.883], [8.162, 2.275, 8.646], [2.876, -2.638, 8.646], [13.099, 0.456, 8.083], [5.882, 0.456, 8.083], [9.98, 0.173, 7.452], [2.764, 0.173, 7.452], [13.033, 3.26, 6.89], [7.748, -1.654, 6.89], [9.882, -1.759, 6.614], [2.665, -1.759, 6.614], [10.087, 3.144, 6.505], [4.801, -1.769, 6.505], [13.572, -0.297, 6.042], [6.356, -0.297, 6.042], [7.845, 1.229, 5.957], [2.559, -3.684, 5.957], [9.898, 1.328, 5.5], [4.612, -3.585, 5.5], [11.942, 1.009, 5.64], [4.726, 1.009, 5.64], [23.142, 3.587, 16.489], [20.751, 2.507, 16.474], [18.162, 1.508, 16.202], [15.617, 0.522, 16.372], [25.781, 4.216, 16.398], [23.988, 1.142, 16.456], [21.641, 0.116, 16.472], [19.144, -0.858, 16.283], [16.694, -1.923, 16.262], [26.163, 0.867, 15.355], [24.908, 2.795, 18.364], [22.418, 1.827, 18.442], [19.893, 0.823, 18.359], [17.403, -0.195, 18.271], [14.914, -1.163, 18.364], [23.903, 5.279, 18.346], [21.38, 4.262, 18.384], [18.889, 3.254, 18.301], [16.457, 2.268, 18.278], [13.922, 1.31, 18.289], [23.158, 3.518, 20.282], [20.658, 2.536, 20.282], [18.157, 1.553, 20.282], [15.657, 0.571, 20.282], [25.659, 4.501, 20.282], [24.124, 1.062, 20.282], [21.623, 0.079, 20.282], [19.123, -0.903, 20.282], [16.622, -1.886, 20.282], [26.624, 2.045, 20.282], [24.891, 2.782, 22.199], [22.391, 1.799, 22.199], [19.89, 0.816, 22.199], [17.39, -0.166, 22.199], [14.889, -1.149, 22.199], [23.926, 5.238, 22.199], [21.425, 4.256, 22.199], [18.925, 3.273, 22.199], [16.424, 2.29, 22.199], [13.924, 1.308, 22.199]]}, "structure_relaxed_by_DFT": {"cell_angstrom": [[1.931, -4.913, 0.0], [12.503, 4.913, 0.0], [0.0, 0.0, 27.699]], "elements": ["Ta", "Ta", "Ta", "Ta", "Ta", "Ta", "N", "N", "Ta", "Ta", "N", "N", "Ta", "Ta", "N", "N", "Ta", "Ta", "Ta", "Ta", "Ta", "Ta", "Ta", "Ta", "N", "N", "Ta", "Ta", "N", "N", "Ta", "Ta", "N", "N", "Ta", "Ta", "Ta", "Ta", "Ta", "Ta", "Ta", "Ta", "N", "N", "Ta", "Ta", "N", "N", "Ta", "Ta", "N", "N", "Ta", "Ta", "Ir", "Ir", "Ir", "Ir", "Ir", "Ir", "Ir", "Ir", "Ir", "Ir", "Ir", "Ir", "Ir", "Ir", "Ir", "Ir", "Ir", "Ir", "Ir", "Ir", "Ir", "Ir", "Ir", "Ir", "Ir", "Ir", "Ir", "Ir", "Ir", "Ir", "Ir", "Ir", "Ir", "Ir", "Ir", "Ir", "Ir", "Ir", "Ir", "Ir"], "positions_angstrom": [[12.801, 3.127, 14.731], [6.884, -1.593, 14.581], [9.794, 2.859, 14.206], [4.151, -2.313, 14.196], [7.409, 1.217, 13.971], [1.987, -3.995, 13.768], [9.37, 0.946, 13.241], [2.159, 0.782, 13.231], [11.502, 0.844, 12.917], [4.328, 0.686, 13.244], [13.039, 2.27, 12.74], [5.772, 2.257, 12.908], [9.111, -1.002, 12.527], [1.954, -1.087, 12.42], [11.281, -1.173, 12.241], [4.067, -1.218, 12.282], [11.537, 3.62, 11.935], [6.186, -1.347, 11.927], [9.134, 1.801, 11.346], [3.914, -3.18, 11.362], [13.52, 1.508, 10.846], [6.258, 1.516, 10.948], [11.116, -0.353, 10.214], [3.901, -0.355, 10.246], [11.331, 4.453, 9.996], [6.046, -0.46, 9.996], [8.183, -0.565, 9.728], [0.966, -0.565, 9.728], [9.654, 0.958, 9.438], [2.437, 0.958, 9.438], [11.115, 2.492, 9.107], [5.829, -2.422, 9.107], [13.24, 2.412, 8.883], [7.955, -2.501, 8.883], [8.162, 2.275, 8.646], [2.876, -2.638, 8.646], [13.099, 0.456, 8.083], [5.882, 0.456, 8.083], [9.98, 0.173, 7.452], [2.764, 0.173, 7.452], [13.033, 3.26, 6.89], [7.748, -1.654, 6.89], [9.882, -1.759, 6.614], [2.665, -1.759, 6.614], [10.087, 3.144, 6.505], [4.801, -1.769, 6.505], [13.572, -0.297, 6.042], [6.356, -0.297, 6.042], [7.845, 1.229, 5.957], [2.559, -3.684, 5.957], [9.898, 1.328, 5.5], [4.612, -3.585, 5.5], [11.942, 1.009, 5.64], [4.726, 1.009, 5.64], [23.175, 3.529, 16.446], [20.745, 2.503, 16.446], [18.19, 1.471, 16.151], [15.643, 0.51, 16.319], [25.79, 4.227, 16.361], [24.023, 1.098, 16.418], [21.654, 0.118, 16.416], [19.174, -0.9, 16.284], [16.722, -1.951, 16.249], [26.189, 0.87, 15.305], [24.934, 2.766, 18.313], [22.445, 1.805, 18.39], [19.929, 0.805, 18.307], [17.436, -0.207, 18.233], [14.943, -1.187, 18.289], [23.947, 5.254, 18.296], [21.424, 4.25, 18.338], [18.928, 3.239, 18.278], [16.476, 2.249, 18.246], [13.952, 1.286, 18.245], [23.19, 3.5, 20.239], [20.689, 2.517, 20.239], [18.188, 1.535, 20.239], [15.688, 0.552, 20.239], [25.69, 4.483, 20.239], [24.155, 1.044, 20.239], [21.654, 0.061, 20.239], [19.154, -0.922, 20.239], [16.653, -1.904, 20.239], [26.655, 2.026, 20.239], [24.922, 2.763, 22.156], [22.422, 1.78, 22.156], [19.921, 0.798, 22.156], [17.421, -0.185, 22.156], [14.92, -1.167, 22.156], [23.957, 5.22, 22.156], [21.456, 4.237, 22.156], [18.956, 3.254, 22.156], [16.456, 2.272, 22.156], [13.955, 1.289, 22.156]]}, "notes_on_the_results": {"warnings": ["By PET-MAD's energies of known phases, these two would react, by 0.43 eV an atom. This is their contact before any new phase has grown."]}, "run_times": ["search of a film's placings with PET-MAD (94 atoms): 87 s on 16 vCPUs (AMD EPYC).", "r²SCAN+rVV10 relaxation of a slab, 5 runs (40 to 94 atoms): 51 to 443 s each on 16 vCPUs (AMD EPYC, Intel Xeon)."]}